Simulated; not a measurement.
{"film": "amorphous In–Ga–Zn oxide (In:Ga:Zn = 1:2:1)", "defect": "one added H", "series": "Added H atoms in amorphous In–Ga–Zn oxide (In:Ga:Zn = 1:2:1), from site to site", "method": "Plane-wave PAW DFT in our DFT code, at the one k-point (¼, ¼, ¼) and at the film's own fixed lattice. r²SCAN found the structures, with the middle of a smooth cutoff at 330 eV in the searches and then at 540 eV. HSE06, DD-PBE0 and HISS are single points at those structures, at 510 eV. DD-PBE0 has 1/ε∞ = 0.287 of exact exchange, by the film's calculated ε∞, and HISS is a double range-separated hybrid. An even number of electrons was relaxed without spin, and then tested for a lower magnetic state in r²SCAN, but in the hybrids only at saddles with a narrow gap. \"HSE06, relaxed\" is no single point, but has each structure converged again in HSE06. At each charge DFT relaxed starting structures about the site, and for a full shell that stayed there a learned potential proposed more. The lowest form at the site was taken, which needn't be the lowest in the cell. Where hops were searched, it then settled, step by step, into any lower minimum that it reaches with its electrons kept, either over less than 0.2 eV or, if that minimum is no hop away, by a way no higher than its lowest hop. Values are for the settled form unless they say otherwise. H was searched throughout one sphere, of radius 3.5 Å about an O, so its forms lie at different places. At +1 it's a hydroxyl. At −1 it was searched as H⁻ on metal, and separately as a hydroxyl beside two electrons that metals trap within 4.2 Å of the H, and a level takes the lower of those in each method unless it says otherwise. That second search mostly began by drawing two metals together as the O between them made way. It had no learned potential, hops or settling, so how fast its form arises is unknown, and charge 0 wasn't started from it. A formation energy has the Fermi level at the conduction edge, counts O from ½O₂ and H from ½H₂ at rest, and has Kumagai and Oba's correction for a charge's images. A level (q/q′) is the Fermi level at which those charges tie. Levels are counted from the same method's conduction edge in the perfect cell, with its atoms at rest, so a negative one is in the gap and a positive one in the band. That edge is at Γ, from a 2×2×2 mesh. Electrons that spread over more than a quarter of the atoms are the band's, and give no value. Atoms' shares and charges, lengths and harmonic wavenumbers are r²SCAN's. A free energy adds the ideal gas and three modes for each atom that comes or goes, and no other change in the film's vibrations or edges. To see whether the glass itself had relaxed, each full shell's form was undone, with any missing O put back in the best of up to 25 holes. A form one hop away wasn't, and may include such a gain. It's the end of one of the lowest few hops, and others may end lower. In, Ga and Zn count as bonded to O within 2.65, 2.35 and 2.5 Å, and to H within 2.45, 2.2 and 2.25. A bond to O is broken or made if it passes that by 0.15 Å on both sides. Coordinates are in Å from the O, the vacant site, the H or the middle of two H.", "film's_making": "The film is modelled by 8 cubic, periodic and stoichiometric cells of 171 atoms, with no surface and no hydrogen of their own. A learned potential cooled each from a melt, at 10 K/ps from 1,900 to 700 K, at no pressure. r²SCAN relaxed the cells to zero pressure, though a cube keeps a shear stress of about 1 GPa, and aged them: it put a vacancy (neutral, and +2) or a proton at each O, or a hydride beside each metal atom, relaxed, undid that and relaxed again, and kept any form that was over 0.04 eV lower with no O–O or metal–metal bond. A wider search can still find lower ones. A sputtered or ALD film isn't made so, and its structure may differ.", "known_errors": "At 34 sites r²SCAN's search was repeated with twice the effort and another seed. Of their 60 forms, 49 kept their energy within 0.05 eV. Seven came out lower, by up to 0.4 eV (about 30% of r²SCAN's gap), and four higher, by up to 0.75. Forms in five compositions were relaxed again in cells eight times as large, in r²SCAN at the lower cutoff and with no new search. Some bare vacancies then gave their electrons to the band, and fell by 0.4 to 1.5 eV (30% of r²SCAN's gap or more), so the small cell can hold forms that a film wouldn't. They were all three neutral ones whose filled level lay within 0.3 eV of the conduction edge, three of 13 from there to 0.7, and seven of nine at +1 within 0.6, but none of 13 deeper forms. With electrons kept at the defect, 39 levels moved by 0.05 eV (root mean square; 4% of that gap), and 81 formation energies by 0.06, but 20 others, in which more than five atoms move over 0.5 Å, by 0.18 (15%). At the same structures, 16 r²SCAN levels differed in VASP by 0.04 eV, and 40 formation energies by 0.07 (root mean squares; 3 and 5% of the gap). From each method's conduction edge, 29 levels lay on average 0.57 eV higher in r²SCAN than in the RPA with G₀W₀'s edge, and 0.40 higher in HSE06 (19 and 14% of G₀W₀'s gap). DD-PBE0's and HISS's differed from the RPA's by 2 and 5% of it (root mean squares), though their gaps are 17% wider. Those tests were made before the hydroxyl was searched at −1. With about twice the starts its energy stayed within 0.05 eV at 17 of 24 sites, fell at six, by up to 0.3 eV (about 25% of r²SCAN's gap), and rose at one, by 0.4. A site then also starts from the whole cell's other minima, which lowered about one in eight, by a median of 0.3 eV and up to 1.2. Others may be missed by as much. In cells eight times as large, 20 forms with two electrons trapped beside one H were relaxed again too. Five of the nine whose filled level lay over r²SCAN's conduction edge or within 0.3 eV of it gave them to the band, but none of 11 deeper ones. With their electrons kept, their levels moved by 0.05 eV (root mean square; 3% of r²SCAN's gap). With the hydroxyl, 13 r²SCAN levels differed in VASP by 0.02 eV (2% of the gap), and 11 lay on average 0.57 eV over the RPA's, HSE06's 0.36 over, DD-PBE0's 0.04 under and HISS's 0.06 over (19, 12, 1 and 2% of G₀W₀'s gap). The correction for images puts its whole charge at the H, which by a model of two point charges lowers its level by about 0.02 eV.", "lab_check": "We found no measured thermodynamic level or formation energy of this defect in an amorphous film, so those and their trends with composition are unchecked. r²SCAN and HSE06 make H a shallow donor in crystalline ZnO, In₂O₃ and β-Ga₂O₃, as H or muonium is observed to be, while DD-PBE0 and HISS put its (+1/−1) level 0.3 eV under β-Ga₂O₃'s conduction edge. In dense amorphous InGaZnO₄ each method makes the lowest H⁺ stabler than the lowest H⁻ up to the conduction edge, in all eight cells, and in HSE06 no neutral atom was stable at any of 58 sites, as measured carriers and muons imply. A hydroxyl beside two trapped electrons, which was searched after that check, is stabler than the cell's lowest H⁺ at the edge in one of them in DD-PBE0 and HISS, and in none in r²SCAN or HSE06. With no bar set, H⁻'s filled level there (at the 50 or so sites where it stood out from the valence band) was on average 27% shallower in HSE06 than a measured state that grows with H but may be OH's, and 3 to 6% deeper in HISS and DD-PBE0. Five of hydrogen's harmonic wavenumbers in crystalline ZnO and In₂O₃ were 5.3% from measured ones in r²SCAN (root mean square, with the stretches' anharmonicity taken out), which just misses our bar of 5%. HSE06's gap of amorphous InGaZnO₄ is 21% under measured ones, and DD-PBE0's and HISS's are 8 to 9% over.", "cell": {"atoms": "In18 Ga36 Zn18 O99", "side_Å": 12.88, "film's_density_g/cm³": 5.66}, "site": "cell 2, site 126, an O that was chosen at random, apart from its cell's others", "cell's_gap_eV": {"r²SCAN": 1.57, "HSE06": 2.7, "DD-PBE0": 3.76, "HISS": 3.63, "HSE06, relaxed": 2.75}, "calculated_static_permittivity_in_the_correction": 12.2, "charges": [{"charge": "+1", "starting_structures": "55, of which 11 went to another place or bonding", "hydrogen_is": "a hydroxyl", "hydrogen": [{"nearest_O_Å": 0.967, "next_O_Å": 2.31, "between_those_O_Å": 3.2, "nearest_O's_metals": "In at 2.12 Å (6 O), In at 2.31 Å (6 O)", "Bader_charge_e": 0.58}], "from_the_chosen_site_Å": 3.06, "film's_change": {"furthest_move": "O by 1.81 Å", "move_over_0.5_Å": "5 O", "bonds_broken": "1 In–O, 3 Ga–O and 2 Zn–O", "bonds_made": "4 In–O and 1 Ga–O"}, "atoms_within_3.5_Å_xyz": "H 0.00 0.00 0.00; O 0.11 0.08 -0.96; O -0.98 -0.97 1.86; O 0.93 1.20 2.05; In 2.13 0.38 -1.54; Ga -0.72 0.68 2.72; In -0.57 2.03 -2.00; O -2.19 1.93 -0.65; O 2.04 2.33 -0.43; Ga 0.28 -2.39 2.11; O 1.88 -1.48 2.16; Ga 1.31 2.83 1.16; O 1.70 -1.85 -2.30; Ga -2.72 -1.52 1.43; In -0.35 -1.63 -3.06; O -0.71 0.36 -3.41", "H's_wavenumbers_cm⁻¹": [3733, 756, 630], "formation_energy_eV": {"r²SCAN": -1.25, "HSE06": -1.09, "DD-PBE0": -0.69, "HISS": -0.9, "HSE06, relaxed": -1.03}, "of_which_the_images'_correction_in_r²SCAN_eV": 0.07, "to_add_for_a_free_energy_eV": {"for its H, against 0.05 bar of H₂": {"100 °C": 0.43}}}, {"charge": "0", "searched_without": "any start from the hydroxyl beside trapped electrons, which with one electron may be a form too, and the lowest", "starting_structures": "2, of which 1 trapped their charge elsewhere in the film and 1 gave electrons to the conduction band", "no_form": "r²SCAN found none here, and the hybrids weren't tried."}, {"charge": "−1", "searched_as": "H⁻ on metal", "starting_structures": "45, of which 6 went to another place or bonding and 5 gave electrons to the conduction band", "hydrogen_is": "H on metal", "hydrogen": [{"nearest_O_Å": 2.575, "its_metals": "In at 1.78 Å (4 O)", "Bader_charge_e": -0.4}], "from_the_chosen_site_Å": 2.52, "film's_change": {"furthest_move": "O by 1.41 Å", "move_over_0.5_Å": "6 O, 1 In and 1 Zn", "bonds_broken": "1 In–O and 2 Zn–O", "bonds_made": "2 In–O and 3 Ga–O"}, "atoms_within_3.5_Å_xyz": "H 0.00 0.00 0.00; In 1.63 0.60 -0.41; O 1.42 -1.50 -1.54; In -0.62 -1.10 -2.26; O -1.00 0.98 -2.33; O 1.12 2.62 0.06; O -1.20 -0.41 2.74; In -0.81 2.85 -1.20; O -0.81 -2.91 -1.15; O 3.20 0.26 0.85; In 0.97 -3.22 -0.11; O -2.31 2.45 0.23; O 0.76 1.82 2.76; Ga 0.10 -1.75 2.96; O -0.22 -3.00 1.68", "H's_wavenumbers_cm⁻¹": [1543, 732, 497], "highest_filled_Kohn–Sham_level_with_over_8%_on_H,_where_near_or_over_the_valence_edge_eV": {"r²SCAN": -1.81, "DD-PBE0": -3.76, "HISS": -3.57, "HSE06, relaxed": -2.75}, "formation_energy_eV": {"r²SCAN": 0.7, "HSE06": 0.63, "DD-PBE0": 0.19, "HISS": 0.38, "HSE06, relaxed": 0.59}, "of_which_the_images'_correction_in_r²SCAN_eV": 0.07}, {"charge": "−1", "searched_as": "a hydroxyl beside two trapped electrons", "starting_structures": "99, of which 13 went to another place or bonding, 21 gave electrons to the conduction band and 11 trapped their charge elsewhere in the film", "hydrogen_is": "a hydroxyl", "hydrogen": [{"nearest_O_Å": 0.969, "next_O_Å": 2.32, "between_those_O_Å": 2.55, "nearest_O's_metals": "Ga at 2.15 Å (5 O), In at 2.19 Å (6 O), In at 2.27 Å (3 O)", "Bader_charge_e": 0.59}], "trapped_electrons": {"in_a_bond_whose_level_is_mixed_with_r²SCAN's_highest_valence_state,_or_lies_under_it": "In with 3 O (and gains 0.75 e), Ga with 3 O (and gains 0.48 e)", "closest_of_those_metals": "In–Ga at 2.70 Å, against 3.46 in the perfect film"}, "from_the_chosen_site_Å": 3.16, "film's_change": {"furthest_move": "O by 2.96 Å", "move_over_0.5_Å": "6 O, 1 In and 2 Zn", "bonds_broken": "3 In–O, 3 Ga–O and 4 Zn–O", "bonds_made": "1 In–O, 4 Ga–O and 4 Zn–O"}, "atoms_within_3.5_Å_xyz": "H 0.00 0.00 0.00; O 0.64 0.59 -0.43; O 0.90 0.41 2.10; O 0.87 -2.31 -0.07; O -2.11 1.18 -0.74; In 2.23 -0.97 -0.85; Ga 1.29 2.00 1.06; In -0.46 1.49 -2.11; O -1.15 -1.62 1.87; Ga -0.78 -0.04 2.75; O -0.92 -0.40 -3.05; Ga 0.25 -2.85 1.63; O -1.91 1.36 2.37; In -1.81 2.94 0.35; O -0.09 3.14 1.52", "H's_wavenumbers_cm⁻¹": [3693, 879, 810], "trapped_electrons'_Kohn–Sham_level_eV": {"HSE06": -2.3, "DD-PBE0": -3.29, "HISS": -3.01, "HSE06, relaxed": -2.31}, "formation_energy_eV": {"r²SCAN": 0.25, "HSE06": 0.01, "DD-PBE0": -0.46, "HISS": -0.37, "HSE06, relaxed": -0.03}, "of_which_the_images'_correction_in_r²SCAN_eV": 0.05, "relaxed_at_+1,_in_r²SCAN_at_the_lower_cutoff": {"over_the_form_given_at_+1_eV": 2.99, "film's_furthest_atom_from_its_first_place_Å": 2.85}}], "level_(+1/−1)_from_the_conduction_edge_eV": {"r²SCAN": 0.75, "HSE06": 0.55, "DD-PBE0": 0.12, "HISS": 0.27, "HSE06, relaxed": 0.5}, "that_level_with_each_form_at_−1_eV": {"searched as H⁻ on metal": {"r²SCAN": 0.98, "HSE06": 0.86, "DD-PBE0": 0.44, "HISS": 0.64, "HSE06, relaxed": 0.81}, "searched as a hydroxyl beside two trapped electrons": {"r²SCAN": 0.75, "HSE06": 0.55, "DD-PBE0": 0.12, "HISS": 0.27, "HSE06, relaxed": 0.5}}, "stable_charge_at_the_conduction_edge,_before_any_hop": {"r²SCAN": "+1", "HSE06": "+1", "DD-PBE0": "+1", "HISS": "+1", "HSE06, relaxed": "+1"}, "those_methods_agree_on_it": true, "notes": ["At charge +1, the film doesn't go back once the defect is undone, but in r²SCAN stays 0.14 eV over where it began.", "In the second form at −1, the film doesn't go back once the defect is undone, but in r²SCAN stays 2.36 eV over where it began."], "note_on_the_runs": "A run of rough relaxations has up to four, with the time of all and the steps of the longest.", "run_times": ["rough r²SCAN relaxations of a search, in our DFT code, 33 runs (171 to 172 atoms): 62 to 620 s each on 8 vCPUs (AMD EPYC).", "relaxations with a learned potential, and not DFT, 2 runs (172 atoms): 4 to 5 s each on one shared H100.", "r²SCAN relaxation and single point, in our DFT code, 6 runs (171 to 172 atoms): 136 to 344 s each on 8 vCPUs (AMD EPYC, Intel Xeon).", "single points in HSE06, DD-PBE0, HISS, with the search for lower states, in our DFT code, 3 runs (171 to 172 atoms): 46 to 65 s each on one H200.", "HSE06 relaxation and single point, in our DFT code, 3 runs (171 to 172 atoms): 21 to 31 s each on one H200.", "r²SCAN force constants by finite differences, in our DFT code, 3 runs (172 atoms): 256 to 971 s each on 8 vCPUs (AMD EPYC, Intel Xeon).", "the molecule H₂ in each method, in our DFT code (2 atoms): 43 s on one H200.", "rough r²SCAN relaxations of a search, in our DFT code, 27 runs (171 to 172 atoms): 189 to 1,543 s each on 4 vCPUs (AMD EPYC, Intel Xeon).", "single points in HSE06, DD-PBE0, HISS, with the search for lower states, in our DFT code (172 atoms): 42 s on one H100.", "HSE06 relaxation and single point, in our DFT code (172 atoms): 29 s on one H100.", "r²SCAN relaxation and single point, in our DFT code (171 atoms): 14 s on one H200.", "single points in r²SCAN, HSE06, DD-PBE0, HISS, with the search for lower states, in our DFT code (171 atoms): 134 s on one H200.", "single points in HSE06, with the search for lower states, in our DFT code (171 atoms): 43 s on one H200."]}